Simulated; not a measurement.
{"formula": "CaRh2RuO6", "space_group": "R3", "property": "magnetic ground state among collinear orders", "method": {"name": "r²SCAN", "program": "dft", "known_error": "On insulators without a U in our tests, it told rightly whether a magnet has a net moment or is an antiferromagnet in 124 of 135, missed measured ordered moments by 0.4 μB on average, and gave an order to 9 of 22 that really have none. Its competing phases and elements may have used any of our builds. Put on one zero, their energies agreed within 0.13 meV per atom in nine of ten, but about one magnetic run in fifty ended in another state."}, "notes": ["The moments are spins alone, and a site's is that within a sphere whose radius is about 0.4 of its atom's shortest bond. That holds only a third to three quarters of a 4d or 5d ion's spin.", "A label such as Rh1 counts that element's sites, in the structure's order."], "caution": "Some of these results are doubtful; see the notes after them.", "structure": {"cell": {"a": 5.267, "c": 14.189}, "sites": [["Ca", "3a", 0, 0, 0], ["Rh", "3a", 0, 0, 0.2047], ["Rh", "3a", 0, 0, 0.7134], ["Ru", "3a", 0, 0, 0.5162], ["O", "9b", 0.0156, 0.3418, 0.7864], ["O", "9b", 0.0694, 0.7043, 0.2747]], "relaxed_in": "r²SCAN", "starting_structure": "a calculated one from the Alexandria database"}, "values": {"magnetic_order": "ferromagnetic", "kind_of_order_is_decided_in_this_method": false, "net_moment_μB_per_formula_unit": 2.0, "magnetisation_T": 0.21, "site_moments_μB": {"Rh1": 0.06, "Rh2": 0.05, "Ru": 1.06, "O1": 0.09, "O2": 0.04}, "list_of_orders_from_another_structure_or_filling": [{"order": "spins opposed in 1/3 of the Ru–Ru pairs at 5.27 Å and 2/3 at 5.62 Å", "energy_meV_per_magnetic_atom": -5.0}, {"order": "parallel spins", "energy_meV_per_magnetic_atom": 0}, {"order": "spins opposed in 2/3 of the Ru–Ru pairs at 5.27 Å and 1/3 at 5.62 Å", "energy_meV_per_magnetic_atom": 0.2}, {"order": "spins opposed in 2/3 of the Ru–Ru pairs at 5.27 Å and 2/3 at 5.62 Å", "energy_meV_per_magnetic_atom": 0.8}]}, "ground_state": {"method": "r²SCAN", "program": "dft", "energy_above_hull_meV_per_atom": 107}, "notes_on_the_results": {"notes": ["By their coarse meshes of k-points, the list's energies can be several meV off.", "The runs in the list of orders had another structure, spin state or filling of the orbitals than the ground state, so their energies don't measure the coupling of its spins.", "The magnetic order is undecided, since an order that lay near or below parallel spins in rougher runs has no final run on this structure. The values are for the lowest that has one.", "This is the lowest state found from 16 collinear starts. The list's distances and energies, per Ru, are from rougher runs with fewer k-points, on the structure to which parallel spins first relaxed. With the two compared states relaxed and with the full k-points, the best other state of short period (spins opposed in 2/3 of the pairs at 5.27 Å and 1/3 at 5.62 Å) lies 9.5 meV per Ru higher. An order that turns over less often, as with two layers up and two down, or unevenly, as with one spin in four, lies closer to parallel spins, at +5.2 meV per Ru with the full k-points, but isn't counted as the best other state. The list leaves out further states, from +47 up.", "Parallel spins gain 37 meV per Ru on leaving the crystal's symmetry, under which the electrons share a degenerate level's orbitals equally. That comes from filling some of those orbitals rather than others, together with the distortion, and mostly from the filling if the atoms hardly move.", "A distortion to a lower symmetry shifts atoms by up to 0.04 Å, which is averaged out in the structure that is given. Before that averaging, half of Ru has 6 O at 1.97 to 2.04 Å and half has 6 O at 1.97 to 2.05 Å.", "Another order, which lay 0.8 meV per Ru above parallel spins in the rougher runs, has no final run on this state's structure. So their lead may be smaller.", "Without a U, the gap in r²SCAN of a compound with moments on an open d shell can be several times too narrow.", "The ground state leaves out spin–orbit coupling, which is strong on Ru, and can change or remove the moments, and with them the order and any gap.", "The bands are those of the cell of 40 atoms that gives the energy. It is made of copies or near copies of a smaller one, of 10 atoms, but a fresh run in that ended 2.6 meV per atom higher, with no gap on its own k-mesh. Such a difference can come from another state of the electrons, from a slight distortion that is lost, or from the k-mesh.", "A further start on the same structure and k-points, with the DFT code's light search for a lower state, ended at the same energy, as far as two builds can be compared. That search tries few states, and is no full test of this one's stability, so there may be a lower one, with other bands."]}}